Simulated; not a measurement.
{"formula": "Mg(HSeO3)2", "space_group": "P2_1/c", "property": "electronic permittivity and Born charges", "method": {"name": "HSE06 perturbation theory, with the ions held, on the structure from r²SCAN", "program": "dft", "known_error": "In our tests of HSE06 on 19 crystals without moments, the electronic permittivity was typically 2% from the measured one, and at worst 35% too low, but no tested crystal was molecular or hydrogen-bonded."}, "notes": ["The indices and the reflectance, at normal incidence, hold well below the gap and above the vibrations, and the polarisability is by Clausius and Mossotti's relation. A single permittivity is a mean over directions, and the single index and the reflectance follow from the mean electronic permittivity. The principal indices are listed lowest first, and the birefringence is their spread.", "Tensors have x along a and y in the plane of a and b, and a Born tensor is that of the atom at its site's listed position, with a row for each direction of the field. An element's sites are numbered in the structure's order.", "The structure's stability wasn't tested in HSE06.", "The remaining notes are on the crystal's structure and ground state.", "The gap in r²SCAN is typically 20 to 30% too narrow, by our tests."], "values": {"electronic_permittivity": 2.83, "refractive_index": 1.68, "principal_refractive_indices": [1.645, 1.676, 1.721], "birefringence": 0.076, "reflectance_below_the_gap": 0.065, "electronic_polarisability_Å3_per_formula_unit": 12.0, "electronic_permittivity_tensor": [[2.84, 0, 0.07], [0, 2.71, 0], [0.07, 0, 2.93]], "born_charges_e": [{"site": "Mg", "mean": 2.42, "tensor": [[2.67, 0.1, 0.1], [0.02, 1.98, -0.19], [-0.23, 0.3, 2.6]]}, {"site": "H", "mean": 0.72, "tensor": [[0.18, 0.07, -0.04], [-0.07, 1.37, 0.4], [-0.12, 0.77, 0.61]]}, {"site": "Se", "mean": 2.66, "tensor": [[2.77, 0.21, 0.23], [0.36, 2.18, -0.42], [0.28, -0.43, 3.03]]}, {"site": "O1", "mean": -1.52, "tensor": [[-1.1, -0.22, -0.14], [-0.18, -1.52, -0.54], [-0.19, -1.08, -1.93]]}, {"site": "O2", "mean": -1.57, "tensor": [[-1.56, -0.09, 0.54], [0.16, -1.46, -0.02], [0.56, 0.49, -1.69]]}, {"site": "O3", "mean": -1.5, "tensor": [[-1.62, -0.4, -0.63], [-0.01, -1.56, -0.19], [-0.41, -0.56, -1.32]]}]}, "structure": {"cell": {"a": 5.575, "b": 5.259, "c": 10.552, "beta": 120.9}, "sites": [["Mg", "2a", 0, 0, 0], ["H", "4e", 0.2968, 0.0394, 0.5273], ["Se", "4e", 0.3226, 0.6824, 0.3348], ["O", "4e", 0.1745, 0.5753, 0.7202], ["O", "4e", 0.2572, 0.7527, 0.9714], ["O", "4e", 0.3141, 0.2165, 0.5677]], "relaxed_in": "r²SCAN", "starting_structure": "a calculated one from the Materials Project"}, "ground_state": {"method": "r²SCAN", "program": "dft", "energy_above_hull_meV_per_atom": 0, "magnetic_order": "none"}, "run_times": {"this_property": ["HSE06 single point (22 atoms, 12 k-points): 10 s on 16 vCPUs (AMD EPYC).", "HSE06 DFPT permittivity and Born charges with their ground state (22 atoms, 12 k-points, further k-points of its own for the field's response): 52 s on 16 vCPUs (AMD EPYC).", "Together these used 17 vCPU-minutes."]}}